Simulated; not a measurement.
{"formula": "C4H14F4N2O2V", "space_group": "P-1", "property": "Bader charges", "method": {"name": "r²SCAN+rVV10, with Bader's analysis of the density", "program": "our DFT code", "known_error": "In our tests on over 100 crystals, our DFT code's and VASP's mean charges of an element differed by 0.01 e in the median, and by about 0.3 e at most, in perchlorates, where our DFT code's match a calculation with all the electrons."}, "notes": ["Sites are numbered by element in the order of the structure's list, and are given only where an element's atoms differ by 0.05 e or more.", "A Bader charge is not an oxidation state: in a salt it's usually smaller, and in an alloy it also counts how the atoms share the space.", "Our own script averages the atoms' charges, and gives any maximum of the density on a bond between two like atoms of a non-metal or metalloid to those atoms.", "The remaining notes are on the crystal's structure and ground state.", "Without a U, the gap in r²SCAN+rVV10 of a compound with moments on an open d shell can be several times too narrow.", "r²SCAN+rVV10 can choose the wrong magnetic order, or give one to a crystal that really has none."], "caution": "The crystal's structure or ground state is in some doubt; see the notes after the results.", "values": {"mean_charges_e": {"N": -1.14, "H": 0.3, "V": 2.23, "C": 0.27, "O": -1.1, "F": -0.76}, "charges_of_unlike_sites_e": {"H1": 0.09, "H2": 0.51, "H3": 0.1, "H4": 0.53, "H5": 0.63, "H6": 0.52, "H7": 0.55, "H8": 0.09, "H9": 0.1, "H10": 0.63, "H11": 0.11, "H12": 0.09, "H13": 0.1, "H14": 0.11, "O1": -0.94, "O2": -1.25}, "mean_basin_volumes_Å3": {"N": 10.1, "H": 3.8, "V": 7.2, "C": 7.5, "O": 16.4, "F": 14.9}}, "structure": {"cell": {"a": 5.568, "b": 8.104, "c": 9.507, "alpha": 97.62, "beta": 99.17, "gamma": 103.74}, "sites": [["N", "2i", 0.0356, 0.2242, 0.4146], ["N", "2i", 0.072, 0.7467, 0.8853], ["H", "2i", 0.0177, 0.4688, 0.3719], ["H", "2i", 0.0495, 0.3711, 0.1109], ["H", "2i", 0.0572, 0.9932, 0.8482], ["H", "2i", 0.0875, 0.8937, 0.5832], ["H", "2i", 0.0795, 0.2845, 0.7955], ["H", "2i", 0.1416, 0.2762, 0.5174], ["H", "2i", 0.1811, 0.7986, 0.9894], ["H", "2i", 0.2086, 0.1243, 0.0923], ["H", "2i", 0.2441, 0.6466, 0.5636], ["H", "2i", 0.2718, 0.3891, 0.9371], ["H", "2i", 0.3094, 0.1044, 0.3566], ["H", "2i", 0.3534, 0.6339, 0.8268], ["H", "2i", 0.3506, 0.3234, 0.3304], ["H", "2i", 0.3836, 0.852, 0.8013], ["V", "2i", 0.4439, 0.7348, 0.2549], ["C", "2i", 0.0755, 0.1331, 0.1634], ["C", "2i", 0.1132, 0.6572, 0.6356], ["C", "2i", 0.2146, 0.1981, 0.3183], ["C", "2i", 0.2527, 0.725, 0.7895], ["O", "2i", 0.1966, 0.7352, 0.3252], ["O", "2i", 0.2316, 0.2846, 0.8645], ["F", "2i", 0.2821, 0.5417, 0.0939], ["F", "2i", 0.2982, 0.0815, 0.624], ["F", "2i", 0.4019, 0.8889, 0.1219], ["F", "2i", 0.4126, 0.4133, 0.6388]], "relaxed_in": "r²SCAN+rVV10", "starting_structure": "a measured one from the Crystallography Open Database"}, "ground_state": {"method": "r²SCAN+rVV10", "program": "our DFT code", "energy_above_hull_meV_per_atom": 85, "magnetic_order": "ferromagnetic", "kind_of_order_is_decided_in_this_method": false}, "notes_on_the_results": {"notes": ["The remaining notes are on the crystal's structure and ground state.", "Its volume ends 6% smaller than in the measured structure from which it began. The calculation leaves out thermal and zero-point expansion.", "The magnetic order is undecided, since the lowest states are too close to rank with confidence."]}, "run_times": {"this_property": ["Our DFT code, r²SCAN+rVV10 single point with Bader charges (54 atoms, 112 k-points, spin-polarised): 2.1 min on 16 vCPUs (Intel Xeon)."]}}